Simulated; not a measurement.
{"formula": "Am2O2Br", "space_group": "C2/m", "property": "electric field gradients and quadrupole couplings", "method": {"name": "r²SCAN", "program": "dft", "known_error": "In our tests on 74 crystals, none a known magnet or with a U, 83 quadrupole couplings lay typically 10% from the measured ones, but small ones can be far off, and in four salts with nearly degenerate d orbitals Fe's Mössbauer splittings were mostly 1.6 to 3 times too large."}, "notes": ["The gradients are for atoms at rest. Vzz is the tensor's principal value of largest size. A coupling is the size of eQVzz/h, for the isotope's tabulated quadrupole moment Q (Stone, IAEA, INDC(NDS)-0833, 2021). A site's number counts its element's sites in the structure's order.", "Spin–orbit coupling is left out, which can move the gradients at and beside Am. In our tests it moved some heavy elements' by next to nothing, and Bi's in Bi₂Se₃ by over half.", "The gradients are those of the magnetic state, whose order, uneven filling of the orbitals or slight distortion can give a site a gradient or an asymmetry that the structure's symmetry forbids. Where it makes a site's atoms differ, the largest is given. An NQR line leaves out the hyperfine field of that order, which would split it.", "The remaining notes are on the crystal's structure and ground state.", "Nearly all the compounds of Am from which the hull is built are copies of like elements' compounds, so a missing competing phase is likelier than usual.", "A partly filled 5f shell has several states in r²SCAN, and a calculation can end in one that is up to 0.1 eV per atom above the lowest, with another gap and another ranking of the magnetic orders. In our tests, r²SCAN's volumes for metals with moments on americium ran from 4 to 15% too large. In our tests against measurement, r²SCAN bound trivalent americium too weakly, by about 0.8 eV for each Am atom, and tetravalent by 0.4. So it can make americium divalent where it really isn't.", "The ground state's moments on americium are the spins alone, without the orbital moments that spin–orbit coupling brings. In trivalent americium, the usual kind, the orbital moment cancels the spin, so americium may really have no moment.", "DFT can miss strong correlation in the 5f bands of americium, so the real states at the Fermi level may be quite different.", "Without a U, r²SCAN can turn an insulating oxide or halide with moments into a metal.", "r²SCAN can give a metal moments that are too large, or that the real one lacks, and can choose the wrong order."], "caution": "Some of these results are doubtful; see the notes after them.", "values": {"sites": {"Am1": {"Vzz_1e21_V_per_m2": null}, "Am2": {"Vzz_1e21_V_per_m2": null}, "O1": {"Vzz_1e21_V_per_m2": -0.74, "asymmetry": 0.26, "isotope": "17O", "quadrupole_coupling_size_MHz": 0.455, "highest_NQR_line_MHz": 0.135}, "O2": {"Vzz_1e21_V_per_m2": -0.56, "asymmetry": 0.47, "isotope": "17O", "quadrupole_coupling_size_MHz": 0.35, "highest_NQR_line_MHz": 0.101}, "Br": {"Vzz_1e21_V_per_m2": 2.26, "asymmetry": 0.29, "Vzz_axis": "at 42° to its shortest bond (to Am)", "isotope": "79Br", "quadrupole_coupling_size_MHz": 16.8, "highest_NQR_line_MHz": 8.54}}}, "structure": {"cell": {"a": 12.902, "b": 3.959, "c": 9.73, "beta": 122.3}, "sites": [["Am", "4i", 0.0378, 0, 0.3019], ["Am", "4i", 0.3378, 0, 0.9371], ["O", "4i", 0.1516, 0, 0.9293], ["O", "4i", 0.4561, 0, 0.8204], ["Br", "4i", 0.3298, 0, 0.3773]], "relaxed_in": "r²SCAN", "starting_structure": "a guess, made by putting other elements into another crystal's structure, with its cell estimated from like compounds, by learned potentials and a fit to DFT's volumes"}, "ground_state": {"method": "r²SCAN", "program": "dft", "energy_above_hull_meV_per_atom": 0, "magnetic_order": "ferromagnetic", "kind_of_order_is_decided_in_this_method": false}, "notes_on_the_results": {"notes": ["In 10²¹ V/m², Vzz comes out as +46.7 (asymmetry 0.52) at Am1 and −35.9 (asymmetry 0.59) at Am2. That isn't given as a value, since the f shell may be partly filled, and this calculation can't be relied on for which of its orbitals are filled.", "By Löwdin's projections, Br's p orbital along the axis of Vzz holds 1.75 electrons, and the two across it 1.78 each on average. These counts move charge from anions to cations, so they compare only between sites with like neighbours, and to about 0.03 electron. In our tests an imbalance of under 0.2 electron followed the gradient poorly.", "At O1 and O2, a coarser mesh of k-points may change the gradient by up to a quarter, or by 0.04 × 10²¹ V/m² where it is small.", "The remaining notes are on the crystal's structure and ground state.", "The magnetic order is undecided, since the lowest states are too close to rank with confidence.", "Spin–orbit coupling takes the ground state's density of states at the Fermi level from 0.52 to 0.92 per eV per atom. So large a change may come from a sharp peak, and is then unreliable."]}, "run_times": {"this_property": ["r²SCAN single point with electric field gradients, 2 runs (10 atoms, spin-polarised): 2.2 min (960 k-points) and 3.1 min (2,112 k-points) on 16 vCPUs.", "r²SCAN single point (10 atoms, 450 k-points, spin-polarised): 40 s on 16 vCPUs (AMD EPYC).", "Together these used 96 vCPU-minutes."]}}